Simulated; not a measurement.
{"material": "amorphous B₂Si₂O₇ on monolayer MoTe₂", "family": "amorphous insulators on monolayer channels", "design": {"channel": "MoTe2", "host": "Si", "guest": "B", "share": 0.5, "nitrogen": 0}, "what": "one cell of amorphous B₂Si₂O₇", "formula": "B22O77Si22", "method": "Quenched from the melt with the learned potential PET-MAD, which also gave the vibrations, and relaxed with its cell in r²SCAN (our DFT code). The gap with vibrations is from one snapshot, so its difference from the gap at rest is noisy. A gap is at Γ. It passes over one filled level for every 20 anions, and up to as many empty ones that are spread over fewer than ten atoms. The optical permittivity is from r²SCAN in VASP.", "check_against_measurements": {"summary": "This method failed its check, against 20 barriers for holes by photoemission on MoS₂ and WS₂ of one or more layers. A change of insulator was 1.31 eV off (root mean square), where 0.5 was allowed and predicting no change gives 1.28. The values were 1.0 eV off, and the worst, one each of TiO₂ and ZnO, 2.5 eV. Three changes of channel on silica were 0.95 eV off, against 0.57. Six conduction edges by internal photoemission were from 0.4 eV too low to 1.4 eV too high. These figures are from before hydrogen was tethered to the anions in the melt. The channel's gap, which the barrier for electrons subtracts, is unchecked, as are the density, the permittivity and the bonds.", "properties": {}}, "caveats": ["By our own rule, a cell is partly crystallised if its cations' strongest Bragg peak is over half a perfect crystal's. Glassy ones have 0.15 to 0.4 of it, and some lie between.", "The hybrid's gaps of these glasses can miss those of real films by about 2 eV either way. Silica's is 9.9 eV against a measured 8.9 (Afanas'ev and Stesmans, 2000)."], "quench_ps": 13.8, "partly_crystallised": false, "density_g_cm3": 1.833, "optical_permittivity_zz": 1.984, "gap_ev": {"r2scan": 6.513, "hse06": 7.56, "dielectric_dependent_pbe0": 10.915, "dielectric_dependent_pbe0_with_vibrations": 10.469}, "cations": {"B": {"anions_around": 2.909, "median_bond_angstrom": 1.363}, "Si": {"anions_around": 4.0, "median_bond_angstrom": 1.618}}, "largest_force_left_ev_angstrom": 0.029, "structure_from_learned_potential": {"lattice_angstrom": [[12.241, 0.0, 0.0], [0.0, 12.241, 0.0], [0.0, 0.0, 12.241]], "sites_fractional": [["O", 0.0995, 0.4821, 0.4183], ["O", 0.0692, 0.3176, 0.9117], ["O", 0.6231, 0.5509, 0.5512], ["Si", 0.5021, 0.5002, 0.5348], ["Si", 0.1977, 0.9761, 0.9716], ["Si", 0.4647, 0.0503, 0.522], ["B", 0.6628, 0.6537, 0.5383], ["O", 0.3761, 0.4738, 0.2293], ["O", 0.2957, 0.4081, 0.4205], ["O", 0.7535, 0.091, 0.6781], ["Si", 0.2084, 0.548, 0.9865], ["B", 0.535, 0.2285, 0.8623], ["O", 0.2682, 0.6739, 0.4633], ["Si", 0.7813, 0.7602, 0.1413], ["O", 0.8625, 0.3197, 0.8466], ["O", 0.6579, 0.985, 0.2359], ["B", 0.5704, 0.6173, 0.8759], ["O", 0.4973, 0.4676, 0.4058], ["B", 0.1526, 0.6985, 0.6674], ["O", 0.089, 0.2808, 0.1292], ["O", 0.9147, 0.4324, 0.4487], ["B", 0.6702, 0.2852, 0.299], ["B", 0.4987, 0.2039, 0.3562], ["O", 0.6755, 0.8668, 0.388], ["B", 0.1313, 0.772, 0.9815], ["O", 0.9437, 0.2775, 0.2922], ["B", 0.8718, 0.1179, 0.0796], ["O", 0.5207, 0.4386, 0.074], ["O", 0.1537, 0.6657, 0.994], ["O", 0.3401, 0.2388, 0.6869], ["O", 0.765, 0.023, 0.8581], ["O", 0.8385, 0.7961, 0.0283], ["B", 0.8194, 0.0656, 0.7665], ["O", 0.5886, 0.6645, 0.9693], ["O", 0.3575, 0.4296, 0.7811], ["O", 0.1886, 0.424, 0.689], ["O", 0.5336, 0.9976, 0.8836], ["B", 0.7088, 0.9011, 0.2889], ["O", 0.1478, 0.0086, 0.0896], ["O", 0.4351, 0.2832, 0.309], ["O", 0.4093, 0.5887, 0.565], ["O", 0.6498, 0.7466, 0.1296], ["B", 0.9282, 0.7611, 0.971], ["Si", 0.2919, 0.1146, 0.6814], ["Si", 0.9852, 0.3614, 0.8166], ["Si", 0.4005, 0.4065, 0.3396], ["O", 0.7019, 0.5181, 0.1582], ["Si", 0.611, 0.8664, 0.5021], ["O", 0.7502, 0.3318, 0.3595], ["O", 0.8219, 0.1967, 0.02], ["O", 0.0259, 0.8101, 0.991], ["O", 0.2121, 0.8448, 0.9625], ["Si", 0.0526, 0.3647, 0.0358], ["O", 0.9325, 0.0836, 0.7685], ["Si", 0.4129, 0.0575, 0.8886], ["B", 0.0319, 0.8409, 0.6207], ["Si", 0.062, 0.2355, 0.2504], ["O", 0.5578, 0.5778, 0.7853], ["O", 0.2485, 0.643, 0.6525], ["O", 0.3485, 0.0405, 0.775], ["O", 0.4763, 0.3892, 0.6012], ["O", 0.9162, 0.6825, 0.8932], ["O", 0.205, 0.512, 0.8604], ["Si", 0.6454, 0.4099, 0.1057], ["B", 0.1182, 0.35, 0.6457], ["O", 0.1359, 0.3118, 0.5426], ["O", 0.1269, 0.7831, 0.6009], ["O", 0.3424, 0.06, 0.572], ["O", 0.127, 0.4705, 0.0551], ["O", 0.0841, 0.6724, 0.7526], ["O", 0.651, 0.3095, 0.1916], ["Si", 0.06, 0.0391, 0.7554], ["O", 0.2399, 0.6804, 0.2597], ["O", 0.5684, 0.0929, 0.6004], ["O", 0.6563, 0.029, 0.0482], ["Si", 0.4269, 0.5232, 0.1186], ["B", 0.2503, 0.4559, 0.7775], ["O", 0.6093, 0.2082, 0.3506], ["O", 0.1577, 0.1097, 0.6915], ["B", 0.5754, 0.6815, 0.0809], ["O", 0.8709, 0.4744, 0.2473], ["O", 0.683, 0.9354, 0.5907], ["O", 0.9344, 0.8026, 0.5811], ["O", 0.7113, 0.3792, 0.9957], ["O", 0.8411, 0.6485, 0.1797], ["B", 0.2544, 0.6742, 0.3581], ["B", 0.3104, 0.6342, 0.56], ["O", 0.0254, 0.3173, 0.6991], ["Si", 0.8268, 0.3197, 0.9743], ["B", 0.7083, 0.029, 0.1458], ["B", 0.6674, 0.0413, 0.6244], ["B", 0.997, 0.5084, 0.4549], ["O", 0.8128, 0.0654, 0.1583], ["O", 0.9807, 0.6091, 0.4986], ["O", 0.4919, 0.9238, 0.4935], ["Si", 0.8907, 0.677, 0.5693], ["B", 0.8046, 0.5455, 0.1948], ["O", 0.9771, 0.09, 0.061], ["O", 0.6338, 0.1854, 0.8916], ["Si", 0.4246, 0.3394, 0.7119], ["O", 0.883, 0.626, 0.6908], ["O", 0.7715, 0.6705, 0.516], ["O", 0.1519, 0.28, 0.3346], ["O", 0.4402, 0.1865, 0.9067], ["O", 0.5303, 0.305, 0.7837], ["B", 0.0621, 0.0646, 0.1294], ["Si", 0.1703, 0.3695, 0.4291], ["O", 0.0385, 0.9316, 0.6823], ["O", 0.921, 0.3869, 0.0424], ["O", 0.3231, 0.0206, 0.9772], ["Si", 0.8704, 0.3778, 0.3366], ["O", 0.4903, 0.6389, 0.137], ["O", 0.7944, 0.848, 0.2385], ["Si", 0.9689, 0.6185, 0.7906], ["Si", 0.6504, 0.0562, 0.9193], ["O", 0.332, 0.5399, 0.0303], ["O", 0.9829, 0.4928, 0.8221], ["O", 0.0649, 0.1043, 0.235], ["O", 0.5937, 0.7413, 0.5401], ["O", 0.4527, 0.1211, 0.4118], ["O", 0.1172, 0.0173, 0.8735]]}, "structure_after_r2scan": {"lattice_angstrom": [[11.757, -0.199, 0.064], [-0.199, 13.009, -0.203], [0.064, -0.203, 12.374]], "sites_fractional": [["O", 0.1149, 0.488, 0.4422], ["O", 0.0725, 0.3412, 0.916], ["O", 0.6214, 0.5728, 0.5623], ["Si", 0.5061, 0.5031, 0.5435], ["Si", 0.1872, 0.9766, 0.9594], ["Si", 0.4651, 0.0438, 0.5027], ["B", 0.6586, 0.6688, 0.5337], ["O", 0.3869, 0.45, 0.248], ["O", 0.31, 0.4032, 0.4421], ["O", 0.7521, 0.0781, 0.671], ["Si", 0.2078, 0.5568, 0.991], ["B", 0.541, 0.2234, 0.8565], ["O", 0.2612, 0.6818, 0.473], ["Si", 0.7771, 0.7459, 0.1566], ["O", 0.861, 0.3044, 0.8528], ["O", 0.6685, 0.9796, 0.2183], ["B", 0.5182, 0.64, 0.8989], ["O", 0.519, 0.4514, 0.4216], ["B", 0.1581, 0.6904, 0.6872], ["O", 0.1059, 0.3316, 0.1311], ["O", 0.9211, 0.4353, 0.4428], ["B", 0.6702, 0.2907, 0.2884], ["B", 0.5072, 0.1925, 0.3494], ["O", 0.6713, 0.879, 0.3746], ["B", 0.1408, 0.7641, 0.9873], ["O", 0.945, 0.2931, 0.2768], ["B", 0.8743, 0.1314, 0.0697], ["O", 0.5124, 0.4411, 0.0739], ["O", 0.2052, 0.6799, 0.9935], ["O", 0.3512, 0.2403, 0.6732], ["O", 0.7706, 0.0264, 0.8516], ["O", 0.8292, 0.7533, 0.0364], ["B", 0.8214, 0.0614, 0.7568], ["O", 0.5617, 0.669, 0.9914], ["O", 0.3571, 0.4048, 0.8036], ["O", 0.1915, 0.4212, 0.7011], ["O", 0.5336, 0.0037, 0.8695], ["B", 0.713, 0.9034, 0.2764], ["O", 0.1361, 0.0219, 0.0727], ["O", 0.4364, 0.2724, 0.3342], ["O", 0.4025, 0.5808, 0.5465], ["O", 0.6393, 0.733, 0.1537], ["B", 0.9238, 0.7226, 0.9806], ["Si", 0.2997, 0.1221, 0.6667], ["Si", 0.9821, 0.3581, 0.8187], ["Si", 0.4148, 0.3928, 0.3575], ["O", 0.7084, 0.5171, 0.1443], ["Si", 0.6038, 0.8666, 0.4869], ["O", 0.7478, 0.3391, 0.3541], ["O", 0.8038, 0.2014, 0.0305], ["O", 0.0266, 0.7645, 0.0088], ["O", 0.1951, 0.8536, 0.9615], ["Si", 0.0455, 0.3908, 0.0363], ["O", 0.937, 0.0824, 0.7535], ["Si", 0.4118, 0.0608, 0.8724], ["B", 0.048, 0.8374, 0.636], ["Si", 0.0739, 0.2681, 0.2383], ["O", 0.4826, 0.6166, 0.809], ["O", 0.2502, 0.6349, 0.6562], ["O", 0.3563, 0.0508, 0.7546], ["O", 0.4841, 0.4094, 0.6245], ["O", 0.9085, 0.6537, 0.8967], ["O", 0.2173, 0.5172, 0.8667], ["Si", 0.6406, 0.4132, 0.1009], ["B", 0.1213, 0.3479, 0.6537], ["O", 0.1346, 0.3179, 0.548], ["O", 0.1469, 0.7871, 0.6511], ["O", 0.3415, 0.0695, 0.5537], ["O", 0.0894, 0.5096, 0.0404], ["O", 0.0806, 0.651, 0.7587], ["O", 0.6418, 0.3255, 0.1901], ["Si", 0.0649, 0.0386, 0.7395], ["O", 0.2512, 0.6449, 0.2718], ["O", 0.5721, 0.0833, 0.5816], ["O", 0.6541, 0.0314, 0.0383], ["Si", 0.4173, 0.5085, 0.1382], ["B", 0.2549, 0.4482, 0.7918], ["O", 0.6196, 0.2025, 0.3244], ["O", 0.1616, 0.1156, 0.685], ["B", 0.559, 0.6725, 0.104], ["O", 0.8721, 0.4793, 0.2482], ["O", 0.6771, 0.9288, 0.5811], ["O", 0.9528, 0.7876, 0.5958], ["O", 0.6972, 0.37, 0.9901], ["O", 0.8329, 0.6484, 0.2121], ["B", 0.2576, 0.6612, 0.3692], ["B", 0.3067, 0.6318, 0.5602], ["O", 0.0295, 0.307, 0.7078], ["Si", 0.8158, 0.3125, 0.9764], ["B", 0.7171, 0.0227, 0.1289], ["B", 0.6664, 0.0304, 0.6123], ["B", 0.0035, 0.5106, 0.4618], ["O", 0.8292, 0.0556, 0.1325], ["O", 0.9797, 0.6061, 0.5016], ["O", 0.481, 0.9209, 0.4819], ["Si", 0.8935, 0.6745, 0.5755], ["B", 0.8042, 0.5469, 0.2014], ["O", 0.9876, 0.1377, 0.0489], ["O", 0.6408, 0.1807, 0.8846], ["Si", 0.4316, 0.3376, 0.7182], ["O", 0.8729, 0.6192, 0.6896], ["O", 0.7728, 0.6892, 0.52], ["O", 0.1547, 0.3044, 0.3364], ["O", 0.4404, 0.1826, 0.898], ["O", 0.5407, 0.2978, 0.7827], ["B", 0.0727, 0.0998, 0.111], ["Si", 0.1764, 0.3771, 0.4419], ["O", 0.0467, 0.9393, 0.6598], ["O", 0.9079, 0.3828, 0.0468], ["O", 0.3184, 0.0188, 0.9563], ["Si", 0.8727, 0.3861, 0.3303], ["O", 0.4788, 0.6209, 0.1616], ["O", 0.8001, 0.8474, 0.2312], ["Si", 0.9578, 0.6, 0.7882], ["Si", 0.6528, 0.0593, 0.912], ["O", 0.3113, 0.5169, 0.0601], ["O", 0.9635, 0.479, 0.8056], ["O", 0.0933, 0.1473, 0.2096], ["O", 0.5851, 0.7462, 0.5151], ["O", 0.469, 0.1024, 0.3903], ["O", 0.1133, 0.0096, 0.8571]]}, "run_times": ["r²SCAN and HSE06 on the channel in our DFT code, 2 runs (3 to 12 atoms): 17 to 235 s each on 16 vCPUs (AMD EPYC, Intel Xeon).", "melt, quench and vibrations of the glass with PET-MAD, 6 runs (121 atoms): 1,122 to 1,188 s each on 4 vCPUs (Intel Xeon).", "r²SCAN relaxation of the glass in our DFT code, 6 runs (121 atoms): 136 to 361 s each on 16 vCPUs (AMD EPYC, Intel Xeon).", "levels of the glass in our DFT code, once with HSE06 and twice with dielectric-dependent PBE0, 6 runs (121 atoms): 180 to 384 s each on 16 vCPUs (AMD EPYC, Intel Xeon).", "melt and quench of the film with PET-MAD, 16 runs (177 atoms): 1,316 to 3,251 s each on 4 vCPUs (AMD EPYC, Intel Xeon).", "relaxation of the sheet on the film with PET-MAD and D3, 16 runs (213 atoms): 492 to 1,033 s each on 4 vCPUs (AMD EPYC, Intel Xeon).", "r²SCAN+rVV10 relaxation of the stack in our DFT code, 16 runs (213 atoms): 92 to 293 s each on 16 vCPUs (AMD EPYC, Intel Xeon)."]}